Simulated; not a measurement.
{"formula": "Zr2TiV", "space_group": "Fm-3m", "property": "magnetocrystalline anisotropy and orbital moments", "method": {"name": "r²SCAN with spin–orbit coupling, by second variation with a local stand-in for r²SCAN's exchange–correlation kernel in the spins' response", "program": "dft", "known_error": "We haven't tested its orbital moments against measurements."}, "notes": ["In the calculated order, spins are opposed in all of the Ti–V pairs at 3.43 Å and in none of the Ti–Ti pairs at 4.85 Å. The real crystal's pattern can be another.", "Orbital moments are means over a site's atoms, within atomic spheres, in second variation, and positive where parallel to the atom's spin.", "The finest k-mesh has 512 points, with 56 empty bands and a smearing of 0.1 eV.", "The remaining notes are on the crystal's structure and ground state.", "r²SCAN can give a metal moments that are too large, or that the real one lacks, and can choose the wrong order."], "values": {"anisotropy_constant_MJ_per_m3": null, "orbital_moments_μB": {"spins along a": {"Zr": -0.006, "Ti": -0.024, "V": -0.036}}}, "structure": {"cell": {"a": 6.855}, "sites": [["Zr", "8c", 0.25, 0.25, 0.25], ["Ti", "4a", 0, 0, 0], ["V", "4b", 0.5, 0.5, 0.5]], "relaxed_in": "r²SCAN", "starting_structure": "a calculated one from the Alexandria database"}, "ground_state": {"method": "r²SCAN", "program": "dft", "energy_above_hull_meV_per_atom": 0, "magnetic_order": "ferrimagnetic"}, "notes_on_the_results": {"notes": ["Spin–orbit coupling is added to the collinear state by second variation. In r²SCAN the spin moments within atomic spheres are Zr −0.23, Ti −1.56, V 2.53 μB.", "The crystal and its order are cubic, so to second order in the coupling no direction is favoured. The fourth-order constant that is left isn't calculated. In a metal it is usually some hundredths of a MJ/m³, but can be much more where an atom has a large orbital moment."]}, "run_times": {"this_property": ["r²SCAN single point with force-theorem magnetic anisotropy (4 atoms, 8×8×8 k-mesh, spin-polarised): 19 s on 4 vCPUs (Intel Xeon)."]}}